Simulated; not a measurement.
{"formula": "SrAg2Se2", "space_group": "P-3m1", "property": "Seebeck coefficient against doping and temperature", "of": {"carriers": "electrons"}, "method": {"name": "Boltzmann equation at a constant relaxation time, on HSE06's bands with spin–orbit coupling, as our own script fitted them to its levels and r²SCAN's", "program": "The DFT code and BoltzTraP2 26.3.1", "known_error": "In our tests on 16 doped crystals with gaps under 1 eV in r²SCAN, it missed 66 measured coefficients by 20 μV/K in the median, and nine in ten by under 70."}, "notes": ["BoltzTraP2 interpolated the bands from 83 k-points that symmetry leaves distinct, and misses further points near the edges by about 2 meV.", "Each mass is that of one parabolic band with as many electrons and the same conductivity or Seebeck coefficient.", "The values without an axis are for grains of all orientations side by side.", "While one sign of carrier conducts, the coefficient depends on how the relaxation time changes with energy, and not on its length. The second set of values has scattering in proportion to the density of states, which in doped crystals missed measurements by more, nearly always falling short, and sometimes had the wrong sign.", "The highest power factor is sought among the dopings of 10¹⁷ to 10²¹ per cm³ that give the coefficient the carriers' own sign, and leave the Fermi level within 0.5 eV of the gap.", "Doping only moves the Fermi level in the static crystal's bands, which is crude at 10²¹ per cm³. Phonon drag and polarons are left out, and whether the crystal can be so doped or so heated isn't calculated.", "The remaining notes are on the crystal's structure and ground state.", "r²SCAN+rVV10 puts Cu's and Ag's filled d levels too high, so such a compound's gap is typically 0.6 to 1.1 eV too narrow, and can close."], "caution": "Some of these results are doubtful; see the notes after them.", "values": {"net_doping_per_cm3": [1e+18, 1e+19, 1e+20, 1e+21], "seebeck_coefficient_microvolt_per_K": {"300 K": [-254, -95, -26, null], "600 K": [-346, -164, -51, null], "900 K": [-402, -213, -76, null]}, "seebeck_coefficient_with_scattering_by_density_of_states_microvolt_per_K": {"300 K": [-204, -59, -6, null], "600 K": [-289, -113, -15, null], "900 K": [-341, -155, -27, null]}, "seebeck_coefficient_by_axis_microvolt_per_K": {"a": {"300 K": [-254, -94, -25, null], "600 K": [-344, -162, -50, null], "900 K": [-400, -211, -74, null]}, "c": {"300 K": [-256, -96, -27, null], "600 K": [-348, -166, -54, null], "900 K": [-405, -217, -80, null]}}, "conductivity_over_relaxation_time_1e18_per_ohm_m_s": {"300 K": [0.17, 1.6, 12, null], "600 K": [0.16, 1.5, 12, null], "900 K": [0.15, 1.4, 11, null]}, "conductivity_over_relaxation_time_by_axis_1e18_per_ohm_m_s": {"a": {"300 K": [0.17, 1.6, 11, null], "600 K": [0.16, 1.5, 11, null], "900 K": [0.15, 1.4, 11, null]}, "c": {"300 K": [0.18, 1.7, 13, null], "600 K": [0.17, 1.6, 13, null], "900 K": [0.16, 1.5, 12, null]}}, "undoped_seebeck_coefficient_microvolt_per_K": {"900 K": -546}, "undoped_seebeck_coefficient_with_scattering_by_density_of_states_microvolt_per_K": {"900 K": -786}, "undoped_seebeck_coefficient_by_axis_microvolt_per_K": {"a": {"900 K": -570}, "c": {"900 K": -501}}, "undoped_conductivity_over_relaxation_time_1e18_per_ohm_m_s": {"900 K": 0.0008}, "undoped_conductivity_over_relaxation_time_by_axis_1e18_per_ohm_m_s": {"a": {"900 K": 0.00077}, "c": {"900 K": 0.00086}}, "undoped_carriers_of_each_sign_per_cm3": {"900 K": 4500000000000000.0}, "fermi_level_above_the_conduction_band_bottom_eV": {"300 K": [0.0, 0.1, 0.41, null], "600 K": [-0.07, 0.08, 0.4, null], "900 K": [-0.17, 0.04, 0.39, null]}, "conductivity_mass_in_electron_masses": {"300 K": [0.16, 0.17, 0.24, null], "600 K": [0.17, 0.18, 0.24, null], "900 K": [0.19, 0.2, 0.25, null]}, "seebeck_mass_in_electron_masses": {"300 K": [0.15, 0.16, 0.18, null], "600 K": [0.16, 0.16, 0.19, null], "900 K": [0.16, 0.17, 0.19, null]}, "highest_power_factor_over_relaxation_time_1e10_W_per_m_K2_s": {"300 K": 1.5, "600 K": 4.2, "900 K": 7.5}, "doping_at_that_power_factor_per_cm3": {"300 K": 5e+18, "600 K": 2e+19, "900 K": 3e+19}, "seebeck_coefficient_at_that_power_factor_microvolt_per_K": {"300 K": -135, "600 K": -136, "900 K": -138}, "gap_of_these_bands_eV": 1.39}, "structure": {"cell": {"a": 4.41, "c": 7.231}, "sites": [["Ag", "2d", "1/3", "2/3", 0.3822], ["Sr", "1a", 0, 0, 0], ["Se", "2d", "1/3", "2/3", 0.76]], "relaxed_in": "r²SCAN+rVV10", "starting_structure": "a calculated one, made by putting other elements into a structure from the Materials Project or the Crystallography Open Database and relaxing it with the learned potential PET-OMat"}, "ground_state": {"method": "r²SCAN+rVV10", "program": "dft", "energy_above_hull_meV_per_atom": 12, "magnetic_order": "none"}, "notes_on_the_results": {"notes": ["The bands are r²SCAN's, corrected by a fit to HSE06's own levels at 43 k-points. Near the edges the fit misses a point that is left out of it by about 3 meV, on average.", "The bands have a gap of 1.39 eV, against a gap of 0.93 eV in r²SCAN with spin–orbit coupling.", "Within 0.3 eV of their bottom, the conduction bands have minima at Γ (one valley).", "The undoped values hang on the gap, and the coefficient above all on the assumption that electrons and holes have the same relaxation time. At 900 K they hold only for a perfect crystal, since a real one's defects can outnumber so few carriers. At 300 and 600 K the gap is too wide for the sums to give them.", "A null Seebeck coefficient at one doping is where the Fermi level would lie over 0.5 eV beyond the gap, which wasn't calculated."]}, "run_times": {"this_property": ["r²SCAN single point, 2 runs (5 atoms): 5 s (100 k-points) and 8 s (375 k-points) on 4 vCPUs (AMD EPYC).", "r²SCAN single point with band energies, 2 runs (5 atoms, 100 k-points): 6 s (bands at 3 k-points) and 12 s (bands at 68 k-points) on 4 vCPUs (AMD EPYC).", "r²SCAN+SOC single point with band energies, 4 runs (5 atoms, 100 k-points): from 5 s (bands at 3 k-points) to 13 s (bands at 44 k-points) on 4 vCPUs (AMD EPYC), summing to 32 s.", "r²SCAN+SOC single point with band energies (5 atoms, 100 k-points, bands at 60 k-points): 9 s on 16 vCPUs (AMD EPYC).", "Gaussian-process model of a hybrid's correction to the bands, 3 runs: 1 s each on 4 vCPUs (Intel Xeon), summing to 3 s.", "HSE06+SOC single point with band energies, 2 runs (5 atoms, 48 k-points, light settings): 50 s (bands at 15 k-points) and 67 s (bands at 19 k-points) on 16 vCPUs (AMD EPYC).", "BoltzTraP2, band interpolation and Boltzmann transport (5 atoms, 6 bands, 83 irreducible k-points): 5 s on 4 vCPUs (Intel Xeon).", "BoltzTraP2, band interpolation and search for valleys (5 atoms, 6 bands, 83 irreducible k-points): 3 s on 4 vCPUs (Intel Xeon).", "Together these used 39 vCPU-minutes."]}}